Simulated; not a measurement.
{"formula": "Ti4AuSnC2", "space_group": "P-6m2", "property": "relaxed structure and formation energy", "method": {"name": "r²SCAN", "program": "dft", "known_error": "On alloys and other crystals with few anions or none in our tests, it missed measured formation enthalpies by 0.05 eV per atom and volumes by 1.5% on average. Its competing phases and elements may have used any of our builds. Put on one zero, their energies agreed within 0.13 meV per atom in nine of ten, but about one magnetic run in fifty ended in another state."}, "notes": ["A learned potential took the relaxation's first steps, and DFT finished it. No distortion of lower symmetry was looked for, except any that an order of spins or orbitals brings, so the crystal may be unstable against one.", "The values with spin–orbit coupling rest on a further run, with no atom moved. All the others leave it out.", "The hull is built from a list of measured and predicted phases of these elements, in the same method. Most of those were relaxed by a learned potential and then loosely by DFT, which in a few left the potential's cell as it was.", "In our tests the cohesive energies of 22 transition metals missed by 0.4 eV per atom on average, and a compound carries its elements' errors in proportion.", "The states at the Fermi level are averaged over about 0.1 eV.", "A label such as Ti1 counts that element's sites, in the structure's order.", "Our list of phases has no other structure of this formula, so none was compared.", "r²SCAN puts grey tin, the reference for Sn, about 0.1 eV per atom too far below white tin, the metal (against the real difference in Mehl et al., arXiv:2010.07168). So a metal's formation energy can be about 0.1 eV too high for each Sn atom, as our fit to measured intermetallics also finds, with a wide scatter. That changes its energy above the hull only where elemental Sn is a competing phase."], "values": {"formation_energy_eV_per_atom": -0.765, "energy_above_hull_meV_per_atom": 26, "cohesive_energy_eV_per_atom": 5.85, "band_gap_eV": 0.0, "states_at_fermi_level_per_eV_per_atom": 0.66, "unenhanced_sommerfeld_coefficient_mJ_per_K2_per_mol_of_atoms": 1.55, "density_g_per_cm3": 7.68, "volume_Å3_per_atom": 14.36, "magnetic_order": "none", "formation_energy_with_spin_orbit_eV_per_atom": -0.773, "band_gap_with_spin_orbit_eV": 0.0, "states_at_fermi_level_with_spin_orbit_per_eV_per_atom": 0.6, "dimensions_of_bonding": 3, "is_polar": false, "nearest_neighbours_Å": {"Ti–C": 2.13, "Ti–Au": 2.86, "Ti–Sn": 2.95}, "neighbours": {"Ti1": "3 C at 2.13 Å, 9 Ti (3 at 2.90 and 6 at 3.11 Å) and 3 Sn at 2.95 Å", "Ti2": "3 C at 2.13 Å, 3 Au at 2.86 Å and 9 Ti (3 at 2.90 and 6 at 3.11 Å)", "Au": "6 Ti at 2.86 Å and 6 Au at 3.11 Å [anticuboctahedron]", "Sn": "6 Ti at 2.95 Å and 6 Sn at 3.11 Å [anticuboctahedron]", "C": "6 Ti at 2.13 Å [CTi₆ octahedron, angles 86 to 94°]"}, "lowest_mixture_of_other_formulas": [{"formula": "Ti3SnC2", "space_group": "P6_3/mmc", "share_of_atoms": 0.5, "formation_energy_eV_per_atom": -0.892, "structure_is_from": "the Materials Project"}, {"formula": "Ti3AuC", "space_group": "Pm-3m", "share_of_atoms": 0.208, "formation_energy_eV_per_atom": -0.721, "structure_is_from": "Alexandria"}, {"formula": "Ti2SnC", "space_group": "P6_3/mmc", "share_of_atoms": 0.167, "formation_energy_eV_per_atom": -0.8, "structure_is_from": "the Materials Project"}, {"formula": "TiAu2", "space_group": "Cmcm", "share_of_atoms": 0.125, "formation_energy_eV_per_atom": -0.489, "structure_is_from": "our own calculations"}], "energy_above_that_mixture_meV_per_atom": 26}, "structure": {"cell": {"a": 3.115, "c": 13.671}, "sites": [["Ti", "2g", 0, 0, 0.3289], ["Ti", "2h", "1/3", "2/3", 0.1624], ["Au", "1a", 0, 0, 0], ["Sn", "1d", "1/3", "2/3", 0.5], ["C", "2i", "2/3", "1/3", 0.246]], "relaxed_in": "r²SCAN", "before_relaxation": {"source": "a calculated one from the Open Quantum Materials Database", "space_group": "P-6m2", "cell": {"a": 3.122, "c": 13.749}, "sites": [["Ti", "2g", 0, 0, 0.3298], ["Ti", "2h", "1/3", "2/3", 0.1639], ["Au", "1a", 0, 0, 0], ["Sn", "1d", "1/3", "2/3", 0.5], ["C", "2i", "2/3", "1/3", 0.247]]}}, "notes_on_the_results": {"notes": ["Through its 3 C, each Ti shares edges with 3 Ti, and corners with 9 Ti (Ti–C–Ti 94 to 180°). That count leaves out Au and Sn.", "The formation energy is relative to ω-Ti (lower in r²SCAN than its usual form), fcc Au, grey Sn and graphite.", "No lower state came from starting with parallel or opposed spins. The relaxation ended with a net 0.17 μB in its cell of 8 atoms, which counts as only a trace, so the final run had no spin."]}, "run_times": {"relaxation_and_ground_state": ["The learned potential PET-MAD, first guess at the structure, which DFT may not use (8 atoms): 23 s on 4 vCPUs (AMD EPYC).", "r²SCAN single point, 10 runs (8 atoms): from 9 s (507 k-points, light settings) to 49 s (507 k-points, spin-polarised, light settings) on 4 vCPUs (AMD EPYC), summing to 3.0 min.", "r²SCAN single point, 3 runs (16 atoms, spin-polarised, light settings): from 20 s (338 k-points) to 32 s (392 k-points) on 16 vCPUs (AMD EPYC), summing to 81 s.", "r²SCAN relaxation, 2 runs (8 atoms, 432 k-points, spin-polarised, 5 steps): 17 to 18 s each on 16 vCPUs (AMD EPYC).", "r²SCAN single point with band energies (8 atoms, 507 k-points, bands at 164 k-points): 27 s on 4 vCPUs (AMD EPYC).", "r²SCAN single point with density of states (8 atoms, 243 k-points, 1,944-point k-mesh for the density of states): 17 s on 4 vCPUs (AMD EPYC).", "r²SCAN+SOC single point with density of states (8 atoms, 243 k-points, 1,944-point k-mesh for the density of states): 18 s on 16 vCPUs (AMD EPYC).", "Together these used 52 vCPU-minutes."]}}